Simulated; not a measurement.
{"formula": "Ba3Pt3Zn", "space_group": "Cmcm", "property": "orbital make-up of the electronic states", "method": {"name": "r²SCAN, with Löwdin's projections of the states", "program": "our DFT code", "known_error": "In our tests on 61 crystals, our DFT code and VASP agreed within 0.05 eV on a centre and 1 point on a share nine times in ten, but another choice of orbitals often changes a share by 10 to 60% of itself, and typically moves a centre by 0.1 eV, or by 0.3 for an early metal's d and 0.7 for a metal's p."}, "notes": ["Our DFT code projects the states on free atoms' orbitals, made orthogonal by Löwdin's method, and our own script averages over energy, so counts and shares are approximate.", "A shell's centre is the mean energy of the middle 80% of its filled states, over all its element's atoms, and its marks are the means around their 10% and 90% points. Its count includes its share of the bonds, so a formally empty shell has one too.", "In our tests against measurement (in arXiv:1505.05245 and arXiv:2007.11150), r²SCAN put the d states of Zn and Cd 1.6 to 3.2 eV too high.", "Energies are from the Fermi level, and states are counted down to −12 eV, or −17 for Ba 5p and Zn 3d. A shell may have gaps between its marks, so its centre is a mean and needn't be a level. Weight in a distant band can pull a mark far out, and the centre too.", "Densities of states are of both spins, and are converged to about 5%, except beside narrow peaks and in dips. Those at the Fermi level are averaged over about 0.1 eV, so beside a steep edge they take in its tail.", "The rest of the states lies in shells that aren't named, such as most elements' outer s, or in no orbital, as between the atoms. Most metals' empty p shells aren't projected on, so their neighbours' counts and shares take in part of that weight.", "The empty d shell of Ba is projected on for the shares, and not for the counts.", "The d shell of Ba is wide enough to take in part of the neighbours' states, so its weight at the Fermi level can be too high.", "These states are calculated without spin–orbit coupling, which would split Ba 5p and Pt 5d."], "structure": {"cell": {"a": 4.489, "b": 11.458, "c": 14.803}, "sites": [["Ba", "4c", 0, -0.0042, 0.25], ["Ba", "8f", 0, 0.2758, 0.1059], ["Pt", "4c", 0, 0.6822, 0.25], ["Pt", "8f", 0, 0.4339, 0.5791], ["Zn", "4a", 0, 0, 0]], "relaxed_in": "r²SCAN", "starting_structure": "a guess, made by putting other elements into a known structure and scaling its cell"}, "values": {"filled_shells": {"Ba 5p": {"electrons_per_atom": 6.0, "centre_eV": -13.96, "lower_mark_eV": -14.4, "upper_mark_eV": -13.6}, "Pt 5d": {"electrons_per_atom": 9.4, "centre_eV": -2.94, "lower_mark_eV": -4.1, "upper_mark_eV": -1.7}, "Zn 3d": {"electrons_per_atom": 10.0, "centre_eV": -7.44, "lower_mark_eV": -7.6, "upper_mark_eV": -7.3}}, "states_at_the_fermi_level_per_eV_per_atom": 0.55, "mean_states_per_eV_per_atom_in_ranges_from_the_fermi_level": {"−1.5 to 0 eV": 0.35, "−0.3 to 0 eV": 0.45, "0 to 0.3 eV": 0.52, "0 to 1.5 eV": 0.7}, "shares_at_the_fermi_level_percent": {"Ba 5d": 50, "Pt 5d": 17, "the rest": 33}, "states_at_the_fermi_level_per_eV_per_atom_of_its_element": {"Ba 5d": 0.64, "Pt 5d": 0.22, "Zn 3d": 0.008}}, "ground_state": {"method": "r²SCAN", "program": "our DFT code", "energy_above_hull_meV_per_atom": 54, "magnetic_order": "none"}, "notes_on_the_results": {"notes": ["Within 1.5 eV of the Fermi level the density of states, per eV and atom and averaged over about 0.1 eV, is highest (0.92) at the upper end of that range. Within 1.5 eV of the Fermi level it is lowest (0.26) at −1.25 eV."]}, "run_times": {"this_property": ["Our DFT code, r²SCAN single point with density of states, 2 runs (14 atoms, 243 k-points, 1,280-point k-mesh for the density of states): 2.0 to 2.1 min each on 16 vCPUs (Intel Xeon).", "Of these, the runs added for the analysis of the shells (methods run: r²SCAN) used 34 vCPU-minutes.", "Of these, the runs added for the analysis of the Fermi level (methods run: r²SCAN) used 32 vCPU-minutes.", "A calculation may also rest on runs that weren't added for it."]}}